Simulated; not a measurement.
{"formula": "YAg6Ge2", "space_group": "P4/mmm", "property": "Bader charges", "method": {"name": "r²SCAN, with Bader's analysis of the density", "program": "our DFT code", "known_error": "In our tests on over 100 crystals, our DFT code's and VASP's mean charges of an element differed by 0.01 e in the median, and by about 0.3 e at most, in perchlorates, where our DFT code's match a calculation with all the electrons."}, "notes": ["Sites are numbered by element in the order of the structure's list, and are given only where an element's atoms differ by 0.05 e or more.", "A Bader charge is not an oxidation state: in a salt it's usually smaller, and in an alloy it also counts how the atoms share the space.", "Our own script averages the atoms' charges, and gives any maximum of the density on a bond between two like atoms of a non-metal or metalloid to those atoms.", "Electrons between the atoms, as in an electride, count as an atom's unless the density has a maximum there."], "values": {"mean_charges_e": {"Y": 1.73, "Ag": -0.08, "Ge": -0.62}, "charges_of_unlike_sites_e": {"Ag1": -0.03, "Ag2": -0.01, "Ag3": -0.12}, "mean_basin_volumes_Å3": {"Y": 16.8, "Ag": 18.1, "Ge": 21.1}}, "structure": {"cell": {"a": 4.144, "c": 9.779}, "sites": [["Y", "1a", 0, 0, 0], ["Ag", "1b", 0, 0, 0.5], ["Ag", "1d", 0.5, 0.5, 0.5], ["Ag", "4i", 0, 0.5, 0.2906], ["Ge", "2h", 0.5, 0.5, 0.1225]], "relaxed_in": "r²SCAN", "starting_structure": "a calculated one from the Alexandria database"}, "ground_state": {"method": "r²SCAN", "program": "our DFT code", "energy_above_hull_meV_per_atom": 50, "magnetic_order": "none"}, "run_times": {"this_property": ["Our DFT code, r²SCAN single point with Bader charges (9 atoms, 576 k-points): 26 s on 4 vCPUs (AMD EPYC)."]}}